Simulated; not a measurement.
{"formula": "B6As", "space_group": "R-3m", "property": "point defect", "of": {"defect": "O on As's site"}, "method": {"name": "DD-RSH-CAM supercell at one k-point, with the atoms held where r²SCAN left them after a search in PBEsol, and corrected for its size", "program": "VASP 6.6.1, with our DFT code for the band gap and the permittivities, our DFT code for the step to the valence-band top, and pydefect 0.10.1 for the correction", "known_error": "Seventeen donors' levels were 0.19 eV from measured ones on average, but the six deeper than 0.1 eV were 0.4 off and the worst 1.7. Any check of this hybrid's levels against measurement, here or in the notes, used r²SCAN's step from the supercell's highest filled level to the valence-band top. None was repeated with the hybrid's own step, which is used here. That step is calculated in our DFT code, and is taken to be the same in VASP."}, "notes": ["Charges from +1 to −1 were calculated, in a supercell of 112 atoms whose images lie 10.6 Å apart. There, at one mean-value k-point, away from Γ, VASP relaxed nine defect structures with PBEsol, and then, with r²SCAN, the best at each charge that the defect held. A relaxation stops, often at its first step in the second functional, once it is predicted to gain under 4 meV more in the first or 8 meV in the second, and that gain is counted. One that runs out of steps may have up to 50 meV left. The size correction (after Kumagai and Oba) uses a static permittivity of 7.5 to 8.2 by axis.", "Only the nearest neighbours are listed, so longer bonds may be left out.", "The remaining notes are on the crystal's structure and ground state.", "The gap in r²SCAN is typically 20 to 30% too narrow, by our tests."], "structure": {"cell": {"a": 6.132, "c": 11.896}, "sites": [["B", "18h", 0.1033, 0.8967, 0.3816], ["B", "18h", 0.1503, 0.8497, 0.5279], ["As", "6c", 0, 0, 0.1004]], "relaxed_in": "r²SCAN", "starting_structure": "a calculated one from the Materials Project"}, "values": {"host_band_gap_eV": 3.54, "stable_charges": [1, 0, -1], "transition_levels": [{"charges": "+1/0", "above_valence_band_eV": 0.71, "below_conduction_band_eV": 2.84}, {"charges": "0/-1", "above_valence_band_eV": 2.36, "below_conduction_band_eV": 1.18}]}, "ground_state": {"method": "r²SCAN", "program": "our DFT code", "energy_above_hull_meV_per_atom": 0, "magnetic_order": "none"}, "notes_on_the_results": {"notes": ["VASP then ran DD-RSH-CAM on three of the defect's structures and on the perfect cell, with the atoms held. Those are the states that were stable in r²SCAN or might become so, and the hybrid hasn't tested any other charge. The valence-band top is the perfect cell's highest level, moved by DD-RSH-CAM's own step from its k-point to the true top, and the gap of 3.5 eV is DD-RSH-CAM's by our DFT code. The step from the perfect cell's highest filled level to the valence-band top is 0.38 eV, by two DD-RSH-CAM runs in our DFT code on r²SCAN's structures: the perfect supercell at its one k-point, and the crystal's own cell on a k-mesh. Having only one k-point shifts that level, usually downwards through the exact exchange, and counting the step from it cancels that error. DD-RSH-CAM's share of exact exchange falls from 100% at short range to 14% at long range, which is the inverse of the crystal's electronic permittivity, and is half way between at 0.3 Å.", "As the Fermi level rises through the gap, the defect's charge goes from +1 to 0, then −1. (+1/0) lies 0.71 eV above the valence-band top and 2.84 eV below the conduction-band bottom. (0/−1) lies 2.36 eV above the valence-band top and 1.18 eV below the conduction-band bottom.", "Counting from the valence-band top, the study from r²SCAN's energies, in HSE06's gap of 3.4 eV, has (+1/0) at 0.72 eV; (0/−1) at 2.31 eV. That puts (+1/0) 2.68 eV and (0/−1) 1.09 eV below HSE06's conduction-band bottom.", "At a charge of +1, it has 3 B at 1.73 Å, where As had 3 B at 2.00 Å and 1 As at 2.39 Å (of which 1 As is now 2.93 Å away), and lies 0.3 Å off the site. At a charge of 0, with one unpaired electron and 68% of the atoms' spin on one As, it has 3 B at 1.70 Å, where As had 3 B at 2.00 Å and 1 As at 2.39 Å (of which 1 As is now 2.95 Å away), and lies 0.4 Å off the site. At a charge of −1, it has 3 B at 1.68 Å, where As had 3 B at 2.00 Å and 1 As at 2.39 Å (of which 1 As is now 2.87 Å away), and lies 0.6 Å off the site."]}, "run_times": {"this_property": ["Our DFT code, r²SCAN DFPT permittivity and Born charges with their ground state (14 atoms, 5×5×5 k-mesh, further k-points of its own for the field's response): 33 s on 4 vCPUs (Intel Xeon).", "Our DFT code, RPA@r²SCAN dielectric matrix at one q-point with its ground state (14 atoms, 4 k-points, 1,159 empty bands, 150 eV screening cutoff): 11 s on 16 vCPUs (AMD EPYC).", "Our DFT code, DD-RSH-CAM single point (14 atoms, 80 k-points): 24 s on 16 vCPUs (AMD EPYC).", "Our DFT code, DD-RSH-CAM's screened stand-in single point with band energies (14 atoms, 80 k-points, bands at 5 k-points): 50 s on 16 vCPUs (AMD EPYC).", "Our DFT code, r²SCAN single point (14 atoms, 80 k-points): 4 s on 4 vCPUs (AMD EPYC 9R14).", "Our DFT code, HSE06 single point with band energies (14 atoms, 80 k-points, bands at 5 k-points): 41 s on 16 vCPUs (AMD EPYC).", "Our DFT code, r²SCAN single point with band energies (14 atoms, 175 k-points, bands at 4 k-points): 8 s on 4 vCPUs (AMD EPYC).", "Our DFT code, r²SCAN DFPT Γ-point phonons, permittivity and Born charges with their ground state (14 atoms, 5×5×5 k-mesh, further k-points of its own for the field's response): 18 s on 16 vCPUs (AMD EPYC).", "pydefect, finite-size charge corrections, 10 runs: 2 to 3 s each on 4 vCPUs, summing to 23 s.", "Our DFT code, DD-RSH-CAM single point of the perfect supercell for the step to the valence-band top (112 atoms, 1 k-point): 14 s on 16 vCPUs (Intel Xeon).", "Our DFT code, DD-RSH-CAM single point with band edges for the step to the valence-band top (14 atoms, 125 k-points): 9 s on 16 vCPUs (Intel Xeon).", "Its runs, timed or not, include those on the perfect crystal, and the semilocal search for the defect's structures."]}}